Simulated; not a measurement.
{"formula": "Sc2Pt2Si3", "space_group": "Cmcm", "property": "Bader charges", "method": {"name": "r²SCAN, with Bader's analysis of the density", "program": "our DFT code", "known_error": "In our tests on over 100 crystals, our DFT code's and VASP's mean charges of an element differed by 0.01 e in the median, and by about 0.3 e at most, in perchlorates, where our DFT code's match a calculation with all the electrons."}, "notes": ["Sites are numbered by element in the order of the structure's list, and are given only where an element's atoms differ by 0.05 e or more.", "A Bader charge is not an oxidation state: in a salt it's usually smaller, and in an alloy it also counts how the atoms share the space.", "Our own script averages the atoms' charges, and gives any maximum of the density on a bond between two like atoms of a non-metal or metalloid to those atoms.", "Electrons between the atoms, as in an electride, count as an atom's unless the density has a maximum there.", "The values leave out spin–orbit coupling."], "values": {"mean_charges_e": {"Sc": 1.59, "Pt": -1.47, "Si": -0.08}, "charges_of_unlike_sites_e": {"Si1": 0.82, "Si2": -0.53}, "mean_basin_volumes_Å3": {"Sc": 11.1, "Pt": 21.8, "Si": 16.4}}, "structure": {"cell": {"a": 3.968, "b": 16.996, "c": 6.81}, "sites": [["Sc", "4c", 0, 0.0528, 0.25], ["Sc", "4c", 0, 0.8485, 0.25], ["Pt", "8f", 0, 0.3097, 0.5452], ["Si", "4c", 0, 0.2258, 0.25], ["Si", "8f", 0, 0.4401, 0.0746]], "relaxed_in": "r²SCAN", "starting_structure": "a calculated one from the Alexandria database"}, "ground_state": {"method": "r²SCAN", "program": "our DFT code", "energy_above_hull_meV_per_atom": 74, "magnetic_order": "none"}, "run_times": {"this_property": ["Our DFT code, r²SCAN single point with Bader charges (14 atoms, 400 k-points): 20 s on 16 vCPUs (AMD EPYC)."]}}